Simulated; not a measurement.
{"formula": "Cs2Sr2BiSb", "space_group": "P4mm", "property": "electric field gradients and quadrupole couplings", "method": {"name": "r²SCAN+rVV10", "program": "dft", "known_error": "In our tests on 74 crystals, 83 quadrupole couplings of various elements lay typically 10% from the measured ones, and within 25% four times in five, though small ones can be far off."}, "notes": ["The gradients are for atoms at rest. Vzz is the tensor's principal value of largest size. A coupling is the size of eQVzz/h, for the isotope's tabulated quadrupole moment Q (Stone, IAEA, INDC(NDS)-0833, 2021, and for Bi arXiv:2503.19488). A site's number counts its element's sites in the structure's order. The gradients are calculated with harder PAW data than usual, which can change the gradients at elements other than Bi by about a tenth.", "Spin–orbit coupling is left out, which can move the gradients at and beside Bi and Sb. In our tests it moved some heavy elements' by next to nothing, and Bi's in Bi₂Se₃ by over half.", "The remaining notes are on the crystal's structure and ground state.", "Without spin–orbit coupling, the gap in r²SCAN+rVV10 of a compound of Pb, Bi or Po can be far wider than the real one, as it is in PbTe and Bi₂Te₃.", "With spin–orbit coupling a gap in r²SCAN+rVV10 is usually too narrow, so it needn't be nearer the real one than the gap without."], "structure": {"cell": {"a": 5.705, "c": 8.874}, "sites": [["Cs", "1a", 0, 0, 0], ["Cs", "1b", 0.5, 0.5, 0.2612], ["Sr", "2c", 0.5, 0, 0.6353], ["Bi", "1a", 0, 0, 0.4329], ["Sb", "1b", 0.5, 0.5, 0.8273]], "relaxed_in": "r²SCAN+rVV10", "starting_structure": "a calculated one from the Open Quantum Materials Database"}, "values": {"sites": {"Cs1": {"Vzz_1e21_V_per_m2": -0.49, "asymmetry": 0.0, "isotope": "133Cs", "quadrupole_coupling_size_MHz": 0.04, "highest_NQR_line_MHz": 0.009}, "Cs2": {"Vzz_1e21_V_per_m2": -0.97, "asymmetry": 0.0, "isotope": "133Cs", "quadrupole_coupling_size_MHz": 0.08, "highest_NQR_line_MHz": 0.017}, "Sr": {"Vzz_1e21_V_per_m2": 3.17, "asymmetry": 0.42, "isotope": "87Sr", "quadrupole_coupling_size_MHz": 23.4, "highest_NQR_line_MHz": 3.84}, "Bi": {"Vzz_1e21_V_per_m2": 9.72, "asymmetry": 0.0, "Vzz_axis": "along c", "isotope": "209Bi", "quadrupole_coupling_size_MHz": 99.2, "highest_NQR_line_MHz": 16.5}, "Sb": {"Vzz_1e21_V_per_m2": 3.57, "asymmetry": 0.0, "isotope": "121Sb", "quadrupole_coupling_size_MHz": 46.8, "highest_NQR_line_MHz": 14.1}}}, "ground_state": {"method": "r²SCAN+rVV10", "program": "dft", "energy_above_hull_meV_per_atom": 0, "magnetic_order": "none"}, "notes_on_the_results": {"notes": ["By Löwdin's projections, Bi's p orbital along the axis of Vzz holds 1.31 electrons, and the two across it 1.36 each on average. These counts move charge from anions to cations, so they compare only between sites with like neighbours, and to about 0.03 electron. In our tests an imbalance of under 0.2 electron followed the gradient poorly."]}, "run_times": {"this_property": ["r²SCAN+rVV10 single point with electric field gradients (6 atoms, 150 k-points, 800 eV cutoff): 51 s on 4 vCPUs (Intel Xeon).", "r²SCAN+rVV10 single point (6 atoms, 150 k-points): 29 s on 4 vCPUs (Intel Xeon).", "Together these used 5.3 vCPU-minutes."]}}